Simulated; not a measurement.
{"material": "P6₄22 TaSi₂(10-10) on Pm-3m ThTe(110)", "family": "joints between two conductors", "design": {"substrate": "ThTe", "film": "TaSi2", "fit": 1}, "method": "One abrupt interface between two stoichiometric slabs in vacuum, at 0 K, with the film strained to the substrate. Indices are on the axes of each space group's standard setting. Each crystal was relaxed beforehand in r²SCAN+rVV10 in VASP. The learned potential PET-MAD ranked its faces and endings, and with D3 chose the arrangement, and but for magnetic metals and some other magnets set the film's thinning and inner displacements and each slab's far face, which DFT holds as they are. r²SCAN+rVV10 in our DFT code (PAW, 480 eV, dipole correction) relaxed up to 6 Å on each side of the interface, and the same atoms of each slab alone, for up to three pairs of endings. The values are those of the pair with the highest work of separation less the cost of its two cuts, which is the potential's less what the bare slabs gain in DFT.", "check_against_measurements": {"summary": "The works were compared with published values for 30 pairs. The 6 pairs of solid elements, whose values rest on estimated surface energies, were 0.27 J/m² off (root mean square), but the 24 of a metal on a carbide, nitride or boride, mostly measured as liquid drops and then raised by 28% (the median by which the solid metals' calculated surface energies exceed their liquids' measured surface tensions), were 1.3 J/m² too high on average, and their differences hardly beat predicting none (1.15 against 1.26 J/m²). The work functions of 41 faces, nearly all of elements, were 0.31 eV off, and 0.11 eV too low on average. Works between other compounds, and the distance, are unchecked. About a fifth of the library was added after this comparison: most of its magnets, ordered alloys and semimetals, every crystal of over 24 atoms, and those with Pr, Nd or a noble gas.", "properties": {"work of separation": {"bar": "missed, with an error in a change of 1.18 J/m², against a bar of 0.45 and 1.44 for predicting no change", "least_change_taken_as_resolved": "1.45 J/m²"}, "contact potential": {"bar": "missed, with an error in a change of 0.41 eV, against a bar of 0.30 and 0.82 for predicting no change", "least_change_taken_as_resolved": "0.45 eV"}}}, "warnings": ["Nothing tests how far the two crystals would react in time, or whether this interface could be grown. Other faces, endings or oxygen contents can give very different values."], "substrate": {"formula": "ThTe", "space_group": "Pm-3m", "lattice_lengths_A": [3.852, 3.852, 3.852], "face": "(110)", "cells_in_the_ending": 1, "outer_planes_before_relaxing": "ThTe, ThTe at 2.7 Å", "on_the_relaxed_bare_face": "each element's outermost atom lies at a depth of 0.0 Å for Te and 0.3 Å for Th", "bare_work_function_eV": 2.61}, "film": {"formula": "TaSi2", "space_group": "P6_422", "lattice_lengths_A": [4.767, 4.767, 6.553], "face": "(10-10)", "cells_in_the_ending": 1, "outer_planes_before_relaxing": "Ta, Si₂ at 0.7 Å, Si at 1.3 Å, Ta₂ at 2.1 Å", "on_the_relaxed_bare_face": "each element's outermost atom lies at a depth of 0.0 Å for Ta and 0.3 Å for Si", "note": "The lattice lengths are the unstrained crystal's, and the bare levels the strained film's.", "bare_work_function_eV": 3.83}, "fit": "2 cells of TaSi₂(10-10) on 3 of ThTe(110), with [0001] along [1-11], in 63.0 Å² and 84 atoms; the film is strained by +1.8% and −1.0% in the plane and −0.1% along its normal", "values": {"work_of_separation_J_per_m2": 2.52, "shortest_distance_across_A": 2.75, "contact_potential_eV": 1.22}, "standard_errors": {}, "definitions": {"work_of_separation_J_per_m2": "The energy to part the interface into two relaxed slabs, with the film still strained.", "shortest_distance_across_A": "The shortest distance between an atom of the substrate and one of the film.", "contact_potential_eV": "The film's work function less the substrate's, on the bare faces that join."}, "search": ["the learned potential PET-MAD, with D3's dispersion, relaxed 32 placings of 2 pairs of endings, and has a work of separation of 2.57 J/m² for this one", "ThTe ends, before relaxing and in one cell of its face, in ThTe, ThTe at 2.7 Å", "TaSi₂ ends, before relaxing and in one cell of its face, in Ta, Si₂ at 0.7 Å, Si at 1.3 Å, Ta₂ at 2.1 Å", "TaSi₂ is chiral, and the search may have laid it in either hand"], "other_endings": ["in the same DFT with TaSi₂ ending in Si₂, Si at 0.7 Å, Ta₂ at 1.4 Å, Si at 2.2 Å, which ranks 0.14 J/m² behind: contact potential +1.85 eV and work of separation 2.37 J/m², with a bare work function of 4.46 eV for TaSi₂ and Si–Th nearest across (its joined cell's furthest atom, of Th, moved 1.18 Å)"], "bonding": "shortest distance across 2.75 Å (Ta–Te, the film's atom first); contacts within 1.17 times their covalent radii and 0.7 Å of both atoms' shortest: Ta–Te 3.2 per nm² at 2.75–2.92 Å, Si–Th 12.7 per nm² at 2.94–3.41 Å, Ta–Th 7.9 per nm² at 3.01–3.46 Å", "structure": {"cell_A": [[3.852, 5.448, 0.0], [-7.704, 5.448, 0.0], [0.0, 0.0, 38.4]], "symbols": "Th Te Th Te Th Te Th Te Th Te Th Te Th Te Th Te Th Te Th Te Th Te Th Te Th Te Th Te Th Te Si Si Si Ta Ta Si Si Si Ta Si Si Si Ta Ta Si Si Si Ta Si Si Si Ta Ta Si Si Si Ta Si Si Si Ta Ta Si Si Si Ta Si Si Si Ta Ta Si Si Si Ta Si Si Si Ta Ta Si Si Si Ta", "substrate_atoms": 30, "positions_from_the_learned_potential_A": [[-3.87, 5.46, 7.33], [-1.94, 8.18, 7.0], [-3.86, 8.17, 9.81], [-1.93, 5.45, 9.87], [-3.85, 5.45, 12.55], [-1.93, 8.17, 12.55], [-3.8, 8.15, 15.17], [-1.9, 5.45, 15.26], [-4.19, 5.53, 18.71], [-1.98, 8.12, 17.9], [3.84, 5.46, 7.33], [1.92, 2.73, 7.0], [-0.01, 2.73, 9.81], [-5.78, 5.45, 9.87], [0.0, 0.0, 12.55], [1.93, 2.72, 12.55], [-0.05, 2.72, 15.18], [-5.78, 5.43, 15.32], [-0.05, 0.13, 18.51], [-5.75, 8.19, 17.63], [-0.01, 5.46, 7.33], [-1.94, 2.73, 7.0], [-0.01, 8.17, 9.81], [1.92, 5.45, 9.87], [0.0, 5.45, 12.55], [-1.93, 2.72, 12.55], [-0.01, 8.17, 15.25], [1.93, 5.46, 15.24], [0.11, 5.43, 18.19], [-1.94, 2.75, 17.83], [1.9, 6.04, 31.4], [-2.1, 3.92, 31.4], [1.82, 3.62, 30.96], [0.17, 7.5, 30.27], [-0.38, 2.45, 30.27], [-0.1, 4.98, 29.62], [-2.3, 3.78, 28.84], [2.1, 6.17, 28.84], [-2.03, 6.34, 28.22], [0.25, 7.43, 27.57], [-0.44, 2.52, 27.57], [-0.1, 4.98, 26.95], [2.15, 6.12, 26.19], [-2.35, 3.84, 26.2], [-2.02, 6.34, 25.47], [-0.38, 2.44, 24.77], [0.18, 7.52, 24.78], [-0.1, 4.98, 24.18], [2.17, 6.08, 23.49], [-2.36, 3.87, 23.5], [1.81, 3.6, 22.93], [0.21, 7.51, 22.07], [-0.4, 2.45, 22.06], [-0.11, 4.96, 21.31], [-2.28, 3.98, 20.77], [2.02, 6.04, 20.77], [-1.9, 6.49, 20.27], [-1.95, 8.76, 31.4], [-5.95, 6.64, 31.4], [-2.03, 6.34, 30.96], [-3.68, 10.23, 30.27], [-4.23, 5.17, 30.27], [-3.95, 7.7, 29.62], [-6.15, 6.51, 28.84], [-1.75, 8.9, 28.84], [1.83, 3.62, 28.22], [-3.61, 10.16, 27.57], [-4.3, 5.25, 27.57], [-3.95, 7.7, 26.95], [-1.7, 8.84, 26.19], [-6.2, 6.56, 26.2], [1.82, 3.61, 25.47], [-4.22, 5.17, 24.8], [-3.68, 10.23, 24.79], [-3.95, 7.7, 24.17], [-1.68, 8.83, 23.5], [-6.23, 6.57, 23.51], [-2.0, 6.36, 22.93], [-3.7, 10.18, 22.12], [-4.23, 5.24, 22.16], [-3.91, 7.72, 21.22], [-6.13, 6.5, 20.85], [-1.7, 8.96, 20.86], [1.78, 3.54, 20.24]], "relaxed_positions_A": [[-3.87, 5.46, 7.33], [-1.94, 8.18, 7.0], [-3.86, 8.17, 9.81], [-1.93, 5.45, 9.87], [-3.85, 5.45, 12.55], [-1.93, 8.17, 12.55], [-3.84, 8.15, 15.25], [-1.9, 5.44, 15.21], [-4.14, 5.46, 18.79], [-1.99, 8.11, 17.91], [3.84, 5.46, 7.33], [1.92, 2.73, 7.0], [-0.01, 2.73, 9.81], [-5.78, 5.45, 9.87], [0.0, 0.0, 12.55], [1.93, 2.72, 12.55], [-0.04, 2.72, 15.25], [-5.8, 5.42, 15.25], [-0.06, 0.11, 18.46], [-5.76, 8.15, 17.74], [-0.01, 5.46, 7.33], [-1.94, 2.73, 7.0], [-0.01, 8.17, 9.81], [1.92, 5.45, 9.87], [0.0, 5.45, 12.55], [-1.93, 2.72, 12.55], [-0.01, 8.16, 15.31], [1.92, 5.44, 15.22], [0.01, 5.36, 18.17], [-1.97, 2.71, 17.85], [1.95, 6.08, 31.53], [-2.04, 3.96, 31.52], [1.88, 3.66, 31.09], [0.23, 7.55, 30.39], [-0.32, 2.49, 30.39], [-0.05, 5.02, 29.74], [-2.25, 3.82, 28.96], [2.15, 6.22, 28.96], [-1.97, 6.38, 28.34], [0.3, 7.47, 27.69], [-0.39, 2.56, 27.69], [-0.04, 5.02, 27.07], [2.2, 6.16, 26.32], [-2.3, 3.88, 26.32], [-1.97, 6.39, 25.59], [-0.33, 2.48, 24.87], [0.24, 7.56, 24.87], [-0.04, 5.02, 24.29], [2.22, 6.13, 23.57], [-2.3, 3.92, 23.58], [1.84, 3.63, 23.03], [0.28, 7.57, 22.15], [-0.33, 2.47, 22.11], [-0.04, 5.01, 21.39], [-2.22, 4.04, 20.84], [2.07, 6.08, 20.79], [-1.82, 6.55, 20.37], [-1.9, 8.8, 31.53], [-5.9, 6.69, 31.52], [-1.98, 6.38, 31.09], [-3.63, 10.27, 30.39], [-4.17, 5.21, 30.39], [-3.9, 7.74, 29.74], [-6.1, 6.55, 28.96], [-1.7, 8.94, 28.96], [1.88, 3.66, 28.34], [-3.55, 10.2, 27.69], [-4.24, 5.29, 27.69], [-3.9, 7.75, 27.07], [-1.65, 8.88, 26.32], [-6.15, 6.61, 26.32], [1.88, 3.65, 25.58], [-4.18, 5.21, 24.9], [-3.62, 10.28, 24.89], [-3.9, 7.74, 24.25], [-1.62, 8.87, 23.58], [-6.18, 6.61, 23.57], [-1.93, 6.4, 23.03], [-3.69, 10.21, 22.18], [-4.15, 5.29, 22.24], [-3.9, 7.73, 21.27], [-6.13, 6.45, 20.83], [-1.64, 9.06, 20.92], [1.79, 3.57, 20.35]], "largest_force_eV_per_A": 0.075}, "run_times": ["structure search with the learned potential PET-MAD and D3 (84 atoms): 170 s on 16 vCPUs (AMD EPYC).", "r²SCAN+rVV10 relaxation of a slab in our DFT code, 5 runs (30 to 84 atoms): 32 to 284 s each on 16 vCPUs (AMD EPYC).", "r²SCAN+rVV10 single point of a slab in our DFT code, 5 runs (30 to 84 atoms): 33 to 187 s each on 16 vCPUs (AMD EPYC)."]}